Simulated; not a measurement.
{"formula": "BaCa3", "space_group": "Pmmm", "property": "Bader charges", "method": {"name": "r²SCAN, with Bader's analysis of the density", "program": "our DFT code", "known_error": "In our tests on over 100 crystals, our DFT code's and VASP's mean charges of an element differed by 0.01 e in the median, and by about 0.3 e at most, in perchlorates, where our DFT code's match a calculation with all the electrons."}, "notes": ["Sites are numbered by element in the order of the structure's list, and are given only where an element's atoms differ by 0.05 e or more.", "A Bader charge is not an oxidation state: in a salt it's usually smaller, and in an alloy it also counts how the atoms share the space.", "Our own script averages the atoms' charges, and gives any maximum of the density on a bond between two like atoms of a non-metal or metalloid to those atoms.", "Electrons between the atoms, as in an electride, count as an atom's unless the density has a maximum there."], "caution": "The crystal's structure or ground state is in some doubt; see the notes after the results.", "values": {"mean_charges_e": {"Ba": 0.56, "Ca": -0.19}, "charges_of_unlike_sites_e": {"Ca1": 0.56, "Ca2": -0.56}, "mean_basin_volumes_Å3": {"Ba": 45.0, "Ca": 49.4}}, "structure": {"cell": {"a": 4.157, "b": 5.479, "c": 8.478}, "sites": [["Ba", "1a", 0, 0, 0], ["Ca", "1c", 0, 0, 0.5], ["Ca", "2t", 0.5, 0.5, 0.2705]], "relaxed_in": "r²SCAN", "starting_structure": "a calculated one from the Alexandria database"}, "ground_state": {"method": "r²SCAN", "program": "our DFT code", "energy_above_hull_meV_per_atom": 29, "magnetic_order": "none"}, "notes_on_the_results": {"notes": ["The remaining notes are on the crystal's structure and ground state.", "Started from a learned potential's guess instead, DFT relaxes the crystal into another form, with space group P4/mmm and 48.55 Å³ per atom, which is 13 meV per atom lower, and which the energy above the hull doesn't count.", "Another structure of this formula, one built by analogy with a form of BaSr₃, in space group Fm-3m, lies 7 meV per atom below the crystal."]}, "run_times": {"this_property": ["Our DFT code, r²SCAN single point with Bader charges (4 atoms, 1,120 k-points): 29 s on 4 vCPUs (AMD EPYC)."]}}